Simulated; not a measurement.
{"material": "amorphous La₀.₈Mg₀.₂O₁.₀₂N₀.₂₅ on GaN", "family": "amorphous insulators on GaN and silicon carbide", "design": {"channel": "GaN", "host": "La", "guest": "Mg", "share": 0.2, "nitrogen": 0.2}, "what": "band alignment of amorphous La₀.₈Mg₀.₂O₁.₀₂N₀.₂₅ on GaN(0001)", "method": "The line-up is the mean of 10 stacks in r²SCAN, and the insulator's edges are the median of 6 vibrating cells in dielectric-dependent PBE0. All were quenched with the learned potential PET-MAD. The channel's edges are HSE06's, with spin–orbit coupling. The code is our DFT code, but for the channel's lattice and spin–orbit shift and the permittivity, which are VASP's. The interfaces are abrupt, with no interlayer. A stack has a gap if r²SCAN gives it over 0.3 eV at its one k-point. The others are averaged in, and the barriers are unsound if they are the majority. The optical permittivity is from r²SCAN in VASP.", "check_against_measurements": {"summary": "Barriers for holes were compared with 18 photoemission values from three groups, mostly of simple oxides on GaN. A change of insulator within one group's values was 0.63 eV off, against 1.03 eV for predicting no change, but among the metal oxides alone it was hardly better than predicting no change. Barriers for electrons failed the same check (1.6 eV off, no better than no change), and oxynitrides, the interface's own dipole and the other properties are unchecked.", "properties": {"barrier for holes": {"bar": "missed, with an error in a change of 0.63 eV, where 0.5 was allowed and predicting no change gives 1.03", "least_change_taken_as_resolved": "0.65 eV"}}, "failed": {"barrier for electrons": "an error in a change of 1.63 eV, against a bar of 0.50 and 1.60 for predicting no change"}}, "known_limit": "Against 12 measured cases on GaN and SiC, ten of this method's conduction edges were within about 0.8 eV, as often high as low. MgO's was about 3 eV too low, and that of an oxide of Al and Ti 1.5 eV too high. So a change in the barrier for electrons between insulators was no better than predicting none.", "caveats": ["By our own rule, a cell is partly crystallised if its cations' strongest Bragg peak is over half a perfect crystal's. Glassy ones have 0.15 to 0.4 of it, and some lie between.", "The hybrid's gaps of these glasses can miss those of real films by about 2 eV either way. Silica's is 9.9 eV against a measured 8.9 (Afanas'ev and Stesmans, 2000), and MgO's barriers on GaN are 2.3 eV for holes and 0.1 for electrons, against a measured 1.2 and 2.8 (Supardan and colleagues, 2019)."], "against_photoemission": "This very pair wasn't compared. In the check's La₂O₃ on GaN, the barrier for holes is 0.97 eV below one group's measured value. Nitrogen moves the valence edge, and this design may miss by another amount.", "percent_of_stacks_with_a_gap": 70.0, "channel_gap_ev": 3.154, "values": {"electron_barrier_ev": 0.914, "hole_barrier_ev": -0.615, "insulator_gap_ev": 3.453, "density_g_cm3": 5.625, "optical_permittivity": 4.624}, "standard_errors_of_sampling": {"electron_barrier_ev": 0.145, "hole_barrier_ev": 0.125, "insulator_gap_ev": 0.087, "density_g_cm3": 0.071, "optical_permittivity": 0.049}, "partly_crystallised_but_counted_with_the_rest": {"stacks": "2 of 10", "cells_of_the_glass": "0 of 6"}, "definitions": "The barrier for holes is the channel's valence edge less the insulator's, and that for electrons is the insulator's conduction edge less the channel's. By our own rule, the glass's valence edge passes over one filled level for every 20 anions, which in oxides usually puts it 0.2 to 0.7 eV under the highest, and with nitrogen can put it further. Its conduction edge passes over up to as many empty levels that are spread over fewer than ten atoms.", "run_times": ["r²SCAN and HSE06 on the channel's crystal in our DFT code (4 atoms): 11 s on 16 vCPUs (Intel Xeon).", "melt, quench and vibrations of the glass with PET-MAD, 6 runs (91 atoms): 867 to 961 s each on 4 vCPUs (Intel Xeon).", "r²SCAN relaxation of the glass in our DFT code, 6 runs (91 atoms): 264 to 582 s each on 16 vCPUs (Intel Xeon).", "levels of the glass in our DFT code, once with HSE06 and twice with dielectric-dependent PBE0, 6 runs (91 atoms): 442 to 531 s each on 16 vCPUs (Intel Xeon).", "melt and quench of the insulator on the channel with PET-MAD, 10 runs (278 atoms): 821 to 1,419 s each on 16 vCPUs (AMD EPYC, Intel Xeon).", "r²SCAN relaxation of the stack in our DFT code, 10 runs (368 atoms): 492 to 2,160 s each on 16 vCPUs (Intel Xeon)."]}